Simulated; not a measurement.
{"formula": "C13H14N2O4", "space_group": "P-1", "property": "electric field gradients and quadrupole couplings", "method": {"name": "r²SCAN+rVV10", "program": "dft", "known_error": "In our tests on 74 crystals, 83 quadrupole couplings of various elements lay typically 10% from the measured ones, and within 25% four times in five, though small ones can be far off."}, "notes": ["The gradients are for atoms at rest. Vzz is the tensor's principal value of largest size. A coupling is the size of eQVzz/h, for the isotope's tabulated quadrupole moment Q (Stone, IAEA, INDC(NDS)-0833, 2021). A site's number counts its element's sites in the structure's order.", "Our tests had no ²H, and no ¹⁴N in a molecule. Where water or a CH₃, NH₃ or NH₄ group turns, a measured coupling is an average, and can be far smaller.", "The remaining notes are on the crystal's structure and ground state.", "In a crystal of molecules, the gap in r²SCAN+rVV10 was typically 35 to 45% narrower than by G₀W₀ in our tests."], "caution": "Some of these results are doubtful; see the notes after them.", "values": {"sites": {"C1": {"Vzz_1e21_V_per_m2": 1.94, "asymmetry": 0.26}, "C2": {"Vzz_1e21_V_per_m2": -3.24, "asymmetry": 0.94}, "C3": {"Vzz_1e21_V_per_m2": 3.52, "asymmetry": 0.54}, "C4": {"Vzz_1e21_V_per_m2": -0.97, "asymmetry": 0.32}, "C5": {"Vzz_1e21_V_per_m2": 2.82, "asymmetry": 0.13}, "C6": {"Vzz_1e21_V_per_m2": -1.51, "asymmetry": 0.8}, "C7": {"Vzz_1e21_V_per_m2": 2.27, "asymmetry": 0.21}, "C8": {"Vzz_1e21_V_per_m2": 4.98, "asymmetry": 0.07}, "C9": {"Vzz_1e21_V_per_m2": 2.2, "asymmetry": 0.21}, "C10": {"Vzz_1e21_V_per_m2": 1.95, "asymmetry": 0.62}, "C11": {"Vzz_1e21_V_per_m2": -3.06, "asymmetry": 0.2}, "C12": {"Vzz_1e21_V_per_m2": 0.68, "asymmetry": 0.27}, "C13": {"Vzz_1e21_V_per_m2": 2.63, "asymmetry": 0.15}, "H1": {"Vzz_1e21_V_per_m2": 2.69, "asymmetry": 0.01, "isotope": "2H", "quadrupole_coupling_size_MHz": 0.186, "highest_NQR_line_MHz": 0.14}, "H2": {"Vzz_1e21_V_per_m2": 2.93, "asymmetry": 0.06, "isotope": "2H", "quadrupole_coupling_size_MHz": 0.203, "highest_NQR_line_MHz": 0.155}, "H3": {"Vzz_1e21_V_per_m2": 2.95, "asymmetry": 0.08, "isotope": "2H", "quadrupole_coupling_size_MHz": 0.204, "highest_NQR_line_MHz": 0.157}, "H4": {"Vzz_1e21_V_per_m2": 2.74, "asymmetry": 0.07, "isotope": "2H", "quadrupole_coupling_size_MHz": 0.189, "highest_NQR_line_MHz": 0.145}, "H5": {"Vzz_1e21_V_per_m2": 2.68, "asymmetry": 0.2, "isotope": "2H", "quadrupole_coupling_size_MHz": 0.185, "highest_NQR_line_MHz": 0.148}, "H6": {"Vzz_1e21_V_per_m2": 2.72, "asymmetry": 0.04, "isotope": "2H", "quadrupole_coupling_size_MHz": 0.188, "highest_NQR_line_MHz": 0.143}, "H7": {"Vzz_1e21_V_per_m2": 2.73, "asymmetry": 0.07, "isotope": "2H", "quadrupole_coupling_size_MHz": 0.189, "highest_NQR_line_MHz": 0.145}, "H8": {"Vzz_1e21_V_per_m2": 2.81, "asymmetry": 0.02, "isotope": "2H", "quadrupole_coupling_size_MHz": 0.194, "highest_NQR_line_MHz": 0.147}, "H9": {"Vzz_1e21_V_per_m2": 2.8, "asymmetry": 0.07, "isotope": "2H", "quadrupole_coupling_size_MHz": 0.194, "highest_NQR_line_MHz": 0.148}, "H10": {"Vzz_1e21_V_per_m2": 2.66, "asymmetry": 0.04, "isotope": "2H", "quadrupole_coupling_size_MHz": 0.184, "highest_NQR_line_MHz": 0.139}, "H11": {"Vzz_1e21_V_per_m2": 3.12, "asymmetry": 0.15, "isotope": "2H", "quadrupole_coupling_size_MHz": 0.216, "highest_NQR_line_MHz": 0.17}, "H12": {"Vzz_1e21_V_per_m2": 2.8, "asymmetry": 0.03, "isotope": "2H", "quadrupole_coupling_size_MHz": 0.194, "highest_NQR_line_MHz": 0.146}, "H13": {"Vzz_1e21_V_per_m2": 2.81, "asymmetry": 0.03, "isotope": "2H", "quadrupole_coupling_size_MHz": 0.194, "highest_NQR_line_MHz": 0.147}, "H14": {"Vzz_1e21_V_per_m2": 2.89, "asymmetry": 0.06, "isotope": "2H", "quadrupole_coupling_size_MHz": 0.2, "highest_NQR_line_MHz": 0.153}, "O1": {"Vzz_1e21_V_per_m2": -13.3, "asymmetry": 0.39, "isotope": "17O", "quadrupole_coupling_size_MHz": 8.24, "highest_NQR_line_MHz": 2.4}, "O2": {"Vzz_1e21_V_per_m2": -15.1, "asymmetry": 0.04, "isotope": "17O", "quadrupole_coupling_size_MHz": 9.34, "highest_NQR_line_MHz": 2.8}, "O3": {"Vzz_1e21_V_per_m2": 19.3, "asymmetry": 0.56, "isotope": "17O", "quadrupole_coupling_size_MHz": 11.9, "highest_NQR_line_MHz": 3.39}, "O4": {"Vzz_1e21_V_per_m2": 15.4, "asymmetry": 0.42, "isotope": "17O", "quadrupole_coupling_size_MHz": 9.56, "highest_NQR_line_MHz": 2.78}, "N1": {"Vzz_1e21_V_per_m2": -5.95, "asymmetry": 0.38, "Vzz_axis": "at 87° to the line to its nearest atom, an H", "isotope": "14N", "quadrupole_coupling_size_MHz": 2.94, "highest_NQR_line_MHz": 2.48}, "N2": {"Vzz_1e21_V_per_m2": -11.6, "asymmetry": 0.47, "Vzz_axis": "at 37° to its shortest bond (to C)", "isotope": "14N", "quadrupole_coupling_size_MHz": 5.75, "highest_NQR_line_MHz": 4.99}}}, "structure": {"cell": {"a": 5.029, "b": 11.218, "c": 12.182, "alpha": 112.54, "beta": 99.46, "gamma": 96.4}, "sites": [["C", "2i", 0.0318, 0.3323, 0.3884], ["C", "2i", 0.0318, 0.224, 0.4306], ["C", "2i", 0.0575, 0.8273, 0.8846], ["C", "2i", 0.1396, 0.6938, 0.8273], ["C", "2i", 0.1847, 0.2223, 0.8783], ["C", "2i", 0.2079, 0.6691, 0.7023], ["C", "2i", 0.2354, 0.348, 0.971], ["C", "2i", 0.289, 0.1401, 0.5564], ["C", "2i", 0.3505, 0.1315, 0.8821], ["C", "2i", 0.3806, 0.7024, 0.9224], ["C", "2i", 0.4327, 0.8278, 0.0177], ["C", "2i", 0.4437, 0.8148, 0.3503], ["C", "2i", 0.4542, 0.3864, 0.0723], ["H", "2i", 0.0348, 0.3817, 0.186], ["H", "2i", 0.0118, 0.1937, 0.8016], ["H", "2i", 0.1037, 0.4163, 0.9646], ["H", "2i", 0.1143, 0.1216, 0.5939], ["H", "2i", 0.2168, 0.9891, 0.0535], ["H", "2i", 0.2661, 0.5726, 0.6681], ["H", "2i", 0.2884, 0.0511, 0.4771], ["H", "2i", 0.2742, 0.795, 0.3902], ["H", "2i", 0.31, 0.0338, 0.8094], ["H", "2i", 0.3821, 0.743, 0.713], ["H", "2i", 0.4394, 0.5753, 0.4483], ["H", "2i", 0.411, 0.8918, 0.3186], ["H", "2i", 0.4477, 0.7263, 0.2713], ["H", "2i", 0.4929, 0.4844, 0.1449], ["O", "2i", 0.1386, 0.1359, 0.1593], ["O", "2i", 0.1523, 0.8712, 0.6078], ["O", "2i", 0.2575, 0.5216, 0.3994], ["O", "2i", 0.2572, 0.2445, 0.516], ["N", "2i", 0.2402, 0.8993, 0.9922], ["N", "2i", 0.2504, 0.421, 0.4368]], "relaxed_in": "r²SCAN+rVV10", "starting_structure": "a measured one from the Crystallography Open Database"}, "ground_state": {"method": "r²SCAN+rVV10", "program": "dft", "energy_above_hull_meV_per_atom": 232, "magnetic_order": "none"}, "notes_on_the_results": {"notes": ["By Löwdin's projections, N1's p orbital along the axis of Vzz holds 1.55 electrons, and the two across it 1.25 each on average; N2's p orbital along the axis of Vzz holds 1.53 electrons, and the two across it 1.04 each on average. These counts move charge from anions to cations, so they compare only between sites with like neighbours, and to about 0.03 electron. In our tests such counts followed large changes of a gradient, but not always those of about 10%.", "Where the asymmetry is near 1, Vzz's sign and axis say little."]}, "run_times": {"this_property": ["r²SCAN+rVV10 single point with electric field gradients (66 atoms, 72 k-points): 29 s on 16 vCPUs (Intel Xeon).", "r²SCAN+rVV10 single point (66 atoms, 72 k-points): 32 s on 16 vCPUs (AMD EPYC).", "Together these used 16 vCPU-minutes."]}}